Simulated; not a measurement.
{"formula": "Sc3Cu4Si4", "space_group": "Immm", "property": "phonon spectrum", "method": {"name": "harmonic phonons by finite displacements in r²SCAN", "program": "The DFT code for the forces and phonopy 4.13 for the interpolation, with our own scripts for the force constants and sums", "known_error": "In our tests on crystals that r²SCAN makes metals without moments, the entropy at 298 K was typically 2% from the measured one and at worst 13% too low (13 crystals), the highest optical frequency at Γ, without any longitudinal shift, typically 4% and at worst 14% (14), and the zone's boundary wasn't tested."}, "notes": ["The force constants are from frozen waves at 12 distinct wavevectors, on a superlattice that is at least 12 Å across.", "The electrons are smeared by 0.15 eV, which weakens any anomaly that comes from the Fermi surface.", "The sums over the modes are given whether or not the crystal survives to each temperature, and leave out anharmonicity, thermal expansion and the electrons' part.", "The k-points can move a metal's low modes far: in our tests a denser mesh raised one by half in one metal, and made a large imaginary one real in another.", "An instability that the Fermi surface causes between the calculated wavevectors could be missed, as could a weak one to a uniform strain.", "The Debye temperature is that of a Debye spectrum with the same mean frequency, and can lie far from the usual one, which rests on the sound waves.", "The dispersion's lines are in the reciprocal axes of the conventional cell, and run from Γ up to the wave that doubles the primitive cell.", "Wavevectors q are in the reciprocal axes of the conventional cell."], "values": {"has_imaginary_modes": false, "highest_frequency_cm-1": 415, "optical_frequencies_at_gamma_cm-1": [54, 112, 119, 145, 148, 149, 151, 160, 184, 189, 192, 207, 207, 211, 224, 240, 252, 256, 268, 282, 296, 309, 317, 317, 322, 359, 365, 365, 382, 414], "frequencies_at_zone_boundary_cm-1": {"q = (1/2, 0, 1/2)": [66, 86, 115, 134, 135, 141, 162, 162, 164, 167, 188, 191, 191, 196, 201, 205, 210, 211, 223, 230, 251, 266, 301, 305, 305, 316, 321, 322, 361, 369, 391, 392, 407], "q = (0, 0, 1)": [77, 81, 94, 97, 114, 132, 140, 141, 142, 145, 151, 174, 185, 186, 210, 213, 217, 222, 226, 249, 255, 269, 280, 294, 306, 314, 316, 326, 362, 364, 364, 382, 415], "q = (0, 1/2, 1/2)": [86, 95, 101, 102, 120, 128, 131, 140, 144, 162, 163, 171, 173, 191, 194, 201, 206, 213, 233, 246, 256, 272, 286, 295, 297, 312, 313, 322, 361, 367, 372, 372, 408], "q = (1/2, 1/2, 0)": [98, 103, 110, 121, 130, 136, 146, 146, 165, 168, 172, 176, 186, 203, 203, 204, 208, 224, 230, 233, 240, 292, 302, 310, 311, 315, 318, 325, 362, 370, 391, 393, 404]}, "dispersion_cm-1": {"(ζ, 0, 0)": {"ζ = 0": [0, 0, 0, 54, 112, 119, 145, 148, 149, 151, 160, 184, 189, 192, 207, 207, 211, 224, 240, 252, 256, 268, 282, 296, 309, 317, 317, 322, 359, 365, 365, 382, 414], "ζ = 1/2": [75, 77, 113, 136, 139, 140, 159, 164, 165, 167, 185, 189, 191, 196, 201, 206, 209, 219, 223, 232, 246, 266, 304, 305, 307, 316, 316, 324, 361, 369, 392, 392, 407], "ζ = 1": [77, 81, 94, 97, 114, 132, 140, 141, 142, 145, 151, 174, 185, 186, 210, 213, 217, 222, 226, 249, 255, 269, 280, 294, 306, 314, 316, 326, 362, 364, 364, 382, 415]}, "(0, ζ, 0)": {"ζ = 0": [0, 0, 0, 54, 112, 119, 145, 148, 149, 151, 160, 184, 189, 192, 207, 207, 211, 224, 240, 252, 256, 268, 282, 296, 309, 317, 317, 322, 359, 365, 365, 382, 414], "ζ = 1/2": [90, 96, 98, 105, 117, 129, 130, 141, 147, 150, 162, 165, 186, 191, 193, 199, 213, 215, 232, 246, 252, 272, 286, 295, 297, 312, 317, 319, 361, 367, 372, 372, 408], "ζ = 1": [77, 81, 94, 97, 114, 132, 140, 141, 142, 145, 151, 174, 185, 186, 210, 213, 217, 222, 226, 249, 255, 269, 280, 294, 306, 314, 316, 326, 362, 364, 364, 382, 415]}, "(0, 0, ζ)": {"ζ = 0": [0, 0, 0, 54, 112, 119, 145, 148, 149, 151, 160, 184, 189, 192, 207, 207, 211, 224, 240, 252, 256, 268, 282, 296, 309, 317, 317, 322, 359, 365, 365, 382, 414], "ζ = 1/2": [49, 50, 76, 85, 108, 118, 145, 145, 147, 150, 151, 182, 185, 190, 206, 210, 212, 223, 242, 244, 258, 269, 281, 295, 303, 316, 316, 325, 361, 364, 365, 382, 414], "ζ = 1": [77, 81, 94, 97, 114, 132, 140, 141, 142, 145, 151, 174, 185, 186, 210, 213, 217, 222, 226, 249, 255, 269, 280, 294, 306, 314, 316, 326, 362, 364, 364, 382, 415]}}, "density_of_states": {"bin_width_cm-1": 25, "percent_of_modes": [0, 0, 2, 5, 7, 11, 8, 10, 12, 7, 2, 6, 12, 2, 7, 5, 3]}, "mean_frequency_cm-1": 229, "mean_frequency_by_element_cm-1": {"Sc": 213, "Cu": 163, "Si": 307}, "debye_temperature_of_the_mean_frequency_K": 439, "widest_gap_cm-1": 27, "branch_groups": [{"branches": 21, "range_cm-1": [0, 258], "kinetic_energy_percent": {"Cu": 53, "Sc": 37}}, {"branches": 7, "range_cm-1": [266, 332], "kinetic_energy_percent": {"Si": 79, "Sc": 13}}, {"branches": 4, "range_cm-1": [359, 393], "kinetic_energy_percent": {"Si": 87}}, {"branches": 1, "range_cm-1": [404, 415], "kinetic_energy_percent": {"Si": 95}}], "zero_point_energy_meV_per_atom": 42.6, "vibrational_free_energy_meV_per_atom": {"50 K": 42, "100 K": 40, "200 K": 27, "298 K": 5, "600 K": -105, "1000 K": -310}, "vibrational_entropy_J_per_K_mol_atoms": {"50 K": 1.5, "100 K": 6.7, "200 K": 17.8, "298 K": 26.2, "600 K": 42.6, "1000 K": 55.1}, "isochoric_heat_capacity_J_per_K_mol_atoms": {"50 K": 3.9, "100 K": 11.8, "200 K": 19.7, "298 K": 22.3, "600 K": 24.2, "1000 K": 24.7}, "isochoric_specific_heat_at_298_K_J_per_g_K": 0.489, "mean_on_site_force_constant_N_per_m": {"Sc": 129, "Cu": 115, "Si": 167}, "rms_displacement_along_one_axis_at_298_K_Å": {"Sc": 0.072, "Cu": 0.083, "Si": 0.072}, "rms_displacement_along_one_axis_at_0_K_Å": {"Sc": 0.044, "Cu": 0.043, "Si": 0.047}, "rms_displacement_by_axis_at_298_K_Å": {"Sc": {"a": 0.069, "b": 0.08, "c": 0.067}, "Cu": {"a": 0.084, "b": 0.072, "c": 0.091}, "Si": {"a": 0.068, "b": 0.078, "c": 0.071}}}, "structure": {"cell": {"a": 3.941, "b": 6.388, "c": 13.025}, "sites": [["Sc", "2a", 0, 0, 0], ["Sc", "4j", 0.5, 0, 0.3735], ["Cu", "8l", 0, 0.3059, 0.3283], ["Si", "4h", 0, 0.1871, 0.5], ["Si", "4i", 0, 0, 0.2167]], "relaxed_in": "r²SCAN", "starting_structure": "a calculated one from the Materials Project"}, "ground_state": {"method": "r²SCAN", "program": "dft", "energy_above_hull_meV_per_atom": 0, "magnetic_order": "none"}, "notes_on_the_results": {"notes": ["The zone's boundary is listed only where a wave doubles the cell. The softest mode there has 73% of its kinetic energy on Cu, 16% on Si and 11% on Sc. Cu moves furthest."]}, "run_times": {"this_property": ["r²SCAN single point, 110 runs: from 16 s (11 atoms, 640 k-points) to 5.2 min (44 atoms, 160 k-points) on 16 vCPUs (AMD EPYC), summing to 4.4 h.", "phonopy, phonon spectrum and thermal properties from given force constants (11 atoms): 3 s on 4 vCPUs (AMD EPYC).", "phonopy, phonon density of states from given force constants (11 atoms): 2 s on 4 vCPUs (AMD EPYC).", "phonopy, phonon dispersion from given force constants (11 atoms): 2 s on 4 vCPUs (AMD EPYC).", "Together these used 71 vCPU-hours."]}}